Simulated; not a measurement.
{"series": "XPS shifts: perfect cells of amorphous Ga–Zn oxide (Ga:Zn = 1:1)", "what_changes": "the cell, or the atom", "about": "These values are gathered from the members' own records, and the series may have further members that aren't given here. A pair of members is compared in the methods that have both. The methods disagree on it if two put it in opposite orders, each by more than any stated margin, and it's otherwise too close to tell if one is within that margin. Signs are counted likewise. A percentage is null where the mean size is within the margin. Agreement between methods doesn't show that they're right.", "quantities": [{"quantity": "the binding energy of O 1s less Ga 2p's, less the same in crystalline β-Ga₂O₃, in eV", "methods_and_checks": ["Plane-wave PAW DFT in VASP 6.6.1, with the potentials In_d, Ga_d_GW, Zn, O and H, at 450 eV, in a periodic amorphous cell of about 72 metal atoms, made self-consistent at the one k-point (¼, ¼, ¼). Each run begins with a rough one in PBEsol, which in a charged cell gives a BRMIX warning, as it starts from neutral atoms. Every run is a single point at a structure that r²SCAN relaxed in our DFT code, in a cell that a learned potential had quenched. r²SCAN and LAK are meta-GGAs, and HSE06 is a screened hybrid. A shift is a core electron's binding energy, as XPS sees it, less its element's mean in the perfect cell. An initial-state shift has no hole, and is that of the depth of r²SCAN's 1s level, for the metals too. A shift with the hole comes from the cost in total energy of taking an electron from one atom's O 1s, In 3d, Ga 2p or Zn 2p shell and out of the cell, while the valence electrons relax, without spin, and the atoms and the other core electrons are held. That cost less the 1s level's depth is set against its mean over eight O, or two atoms of that metal, drawn at random from the perfect cell, and the difference is added to the initial-state shift. So a cell's drawn atoms of one element have the same mean shift in every method, and the methods' agreement on the metals is partly by construction. The crystals were relaxed in r²SCAN in VASP, and then run likewise. In, Ga and Zn count as bonded to O within 2.65, 2.35 and 2.5 Å, and to H within 2.45, 2.2 and 2.25, and H to O within 1.3. An initial-state shift can have the wrong sign beside a defect: in our first 450 or so defects, r²SCAN's hole added 0.4 to 1.0 eV at a hydroxyl, and took 0.3 to 1.0 eV from a metal with trapped electrons, 0.2 ± 0.1 from a hydride's metal and 0.1 ± 0.2 from an O beside a vacancy. Beside a charged defect that was alone, with no free carriers, the shifts would be roughly 0.2 eV higher for each positive charge and lower for each negative one, which can be 100% of them, and that isn't added. The few drawn atoms leave the zero of the shifts with a hole unsure by about 0.04 eV, or 8% of a shift of 0.5 eV. In five defects' cells, a cutoff of 600 eV or four k-points moved r²SCAN's shifts by at most 0.01 eV, or 2% of their mean size. Between gases, such shifts were within about 5% of those of PySCF with all electrons, though each metal had only two or three gases. No larger cell was tried, and no second code has repeated a film. Against hydroxyls' measured O 1s shifts in eight crystalline hydroxides and oxyhydroxides, r²SCAN's were 14% (0.16 eV) off on average, mostly too small, which passes our bar of 25%. LAK's and HSE06's were 12% off. In amorphous InGaZnO₄, ZnGa₂O₄ and ZnAl₂O₄, seven separations of O 1s from a metal's line, less the same in that metal's own oxide, were 92% (0.23 eV) off in r²SCAN, which misses that bar, though the sources themselves scatter by 0.1 to 0.3 eV. The shifts of metal–metal bonds in GaSe and InSe had the right sign and were 33% too small, but are too few for a test. No shift at a vacancy or a hydride was checked."], "members": [{"member": "cell 1", "r²SCAN": -0.13, "LAK": -0.1, "HSE06": -0.13}, {"member": "cell 2", "r²SCAN": -0.14, "LAK": -0.15, "HSE06": -0.16}, {"member": "cell 3", "r²SCAN": 0.0, "LAK": -0.01, "HSE06": -0.01}, {"member": "cell 4", "r²SCAN": -0.09, "LAK": -0.09, "HSE06": -0.13}, {"member": "cell 5", "r²SCAN": -0.13, "LAK": -0.08, "HSE06": -0.14}, {"member": "cell 6", "r²SCAN": -0.06, "LAK": -0.02, "HSE06": -0.07}, {"member": "cell 7", "r²SCAN": -0.12, "LAK": -0.09, "HSE06": -0.14}, {"member": "cell 8", "r²SCAN": -0.22, "LAK": -0.17, "HSE06": -0.24}], "agreement": {"margin": 0.05, "all methods": {"on_each_member's_sign": {"agree": 6, "disagree": 0, "too_close_to_tell": 2}, "on_each_pair's_order": {"agree": 15, "disagree": 0, "too_close_to_tell": 13}}, "LAK against r²SCAN": {"on_each_member's_sign": {"agree": 6, "disagree": 0, "too_close_to_tell": 2}, "on_each_pair's_order": {"agree": 15, "disagree": 0, "too_close_to_tell": 13}, "mean_difference": 0.0225, "mean_absolute_difference_as_percent_of_the_mean_size": 24.7, "mean_absolute_difference_in_changes_between_members_as_percent_of_their_mean_size": 40.6}, "HSE06 against r²SCAN": {"on_each_member's_sign": {"agree": 7, "disagree": 0, "too_close_to_tell": 1}, "on_each_pair's_order": {"agree": 17, "disagree": 0, "too_close_to_tell": 11}, "mean_difference": -0.0163, "mean_absolute_difference_as_percent_of_the_mean_size": 14.6, "mean_absolute_difference_in_changes_between_members_as_percent_of_their_mean_size": 17.9}}}, {"quantity": "the binding energy of O 1s less Zn 2p's, less the same in crystalline ZnO, in eV", "methods_and_checks": ["Plane-wave PAW DFT in VASP 6.6.1, with the potentials In_d, Ga_d_GW, Zn, O and H, at 450 eV, in a periodic amorphous cell of about 72 metal atoms, made self-consistent at the one k-point (¼, ¼, ¼). Each run begins with a rough one in PBEsol, which in a charged cell gives a BRMIX warning, as it starts from neutral atoms. Every run is a single point at a structure that r²SCAN relaxed in our DFT code, in a cell that a learned potential had quenched. r²SCAN and LAK are meta-GGAs, and HSE06 is a screened hybrid. A shift is a core electron's binding energy, as XPS sees it, less its element's mean in the perfect cell. An initial-state shift has no hole, and is that of the depth of r²SCAN's 1s level, for the metals too. A shift with the hole comes from the cost in total energy of taking an electron from one atom's O 1s, In 3d, Ga 2p or Zn 2p shell and out of the cell, while the valence electrons relax, without spin, and the atoms and the other core electrons are held. That cost less the 1s level's depth is set against its mean over eight O, or two atoms of that metal, drawn at random from the perfect cell, and the difference is added to the initial-state shift. So a cell's drawn atoms of one element have the same mean shift in every method, and the methods' agreement on the metals is partly by construction. The crystals were relaxed in r²SCAN in VASP, and then run likewise. In, Ga and Zn count as bonded to O within 2.65, 2.35 and 2.5 Å, and to H within 2.45, 2.2 and 2.25, and H to O within 1.3. An initial-state shift can have the wrong sign beside a defect: in our first 450 or so defects, r²SCAN's hole added 0.4 to 1.0 eV at a hydroxyl, and took 0.3 to 1.0 eV from a metal with trapped electrons, 0.2 ± 0.1 from a hydride's metal and 0.1 ± 0.2 from an O beside a vacancy. Beside a charged defect that was alone, with no free carriers, the shifts would be roughly 0.2 eV higher for each positive charge and lower for each negative one, which can be 100% of them, and that isn't added. The few drawn atoms leave the zero of the shifts with a hole unsure by about 0.04 eV, or 8% of a shift of 0.5 eV. In five defects' cells, a cutoff of 600 eV or four k-points moved r²SCAN's shifts by at most 0.01 eV, or 2% of their mean size. Between gases, such shifts were within about 5% of those of PySCF with all electrons, though each metal had only two or three gases. No larger cell was tried, and no second code has repeated a film. Against hydroxyls' measured O 1s shifts in eight crystalline hydroxides and oxyhydroxides, r²SCAN's were 14% (0.16 eV) off on average, mostly too small, which passes our bar of 25%. LAK's and HSE06's were 12% off. In amorphous InGaZnO₄, ZnGa₂O₄ and ZnAl₂O₄, seven separations of O 1s from a metal's line, less the same in that metal's own oxide, were 92% (0.23 eV) off in r²SCAN, which misses that bar, though the sources themselves scatter by 0.1 to 0.3 eV. The shifts of metal–metal bonds in GaSe and InSe had the right sign and were 33% too small, but are too few for a test. No shift at a vacancy or a hydride was checked."], "members": [{"member": "cell 1", "r²SCAN": -0.21, "LAK": -0.18, "HSE06": -0.19}, {"member": "cell 2", "r²SCAN": -0.25, "LAK": -0.26, "HSE06": -0.22}, {"member": "cell 3", "r²SCAN": 0.03, "LAK": 0.06, "HSE06": 0.03}, {"member": "cell 4", "r²SCAN": -0.14, "LAK": -0.14, "HSE06": -0.14}, {"member": "cell 5", "r²SCAN": -0.14, "LAK": -0.12, "HSE06": -0.13}, {"member": "cell 6", "r²SCAN": -0.13, "LAK": -0.12, "HSE06": -0.13}, {"member": "cell 7", "r²SCAN": -0.28, "LAK": -0.28, "HSE06": -0.27}, {"member": "cell 8", "r²SCAN": -0.2, "LAK": -0.17, "HSE06": -0.17}], "agreement": {"margin": 0.05, "all methods": {"on_each_member's_sign": {"agree": 7, "disagree": 0, "too_close_to_tell": 1}, "on_each_pair's_order": {"agree": 17, "disagree": 0, "too_close_to_tell": 11}}, "LAK against r²SCAN": {"on_each_member's_sign": {"agree": 7, "disagree": 0, "too_close_to_tell": 1}, "on_each_pair's_order": {"agree": 17, "disagree": 0, "too_close_to_tell": 11}, "mean_difference": 0.0138, "mean_absolute_difference_as_percent_of_the_mean_size": 9.4, "mean_absolute_difference_in_changes_between_members_as_percent_of_their_mean_size": 17.4}, "HSE06 against r²SCAN": {"on_each_member's_sign": {"agree": 7, "disagree": 0, "too_close_to_tell": 1}, "on_each_pair's_order": {"agree": 17, "disagree": 0, "too_close_to_tell": 11}, "mean_difference": 0.0125, "mean_absolute_difference_as_percent_of_the_mean_size": 7.2, "mean_absolute_difference_in_changes_between_members_as_percent_of_their_mean_size": 13.8}}}, {"quantity": "the Ga 2p shift of an atom drawn at random, with the hole, in eV", "methods_and_checks": ["Plane-wave PAW DFT in VASP 6.6.1, with the potentials In_d, Ga_d_GW, Zn, O and H, at 450 eV, in a periodic amorphous cell of about 72 metal atoms, made self-consistent at the one k-point (¼, ¼, ¼). Each run begins with a rough one in PBEsol, which in a charged cell gives a BRMIX warning, as it starts from neutral atoms. Every run is a single point at a structure that r²SCAN relaxed in our DFT code, in a cell that a learned potential had quenched. r²SCAN and LAK are meta-GGAs, and HSE06 is a screened hybrid. A shift is a core electron's binding energy, as XPS sees it, less its element's mean in the perfect cell. An initial-state shift has no hole, and is that of the depth of r²SCAN's 1s level, for the metals too. A shift with the hole comes from the cost in total energy of taking an electron from one atom's O 1s, In 3d, Ga 2p or Zn 2p shell and out of the cell, while the valence electrons relax, without spin, and the atoms and the other core electrons are held. That cost less the 1s level's depth is set against its mean over eight O, or two atoms of that metal, drawn at random from the perfect cell, and the difference is added to the initial-state shift. So a cell's drawn atoms of one element have the same mean shift in every method, and the methods' agreement on the metals is partly by construction. The crystals were relaxed in r²SCAN in VASP, and then run likewise. In, Ga and Zn count as bonded to O within 2.65, 2.35 and 2.5 Å, and to H within 2.45, 2.2 and 2.25, and H to O within 1.3. An initial-state shift can have the wrong sign beside a defect: in our first 450 or so defects, r²SCAN's hole added 0.4 to 1.0 eV at a hydroxyl, and took 0.3 to 1.0 eV from a metal with trapped electrons, 0.2 ± 0.1 from a hydride's metal and 0.1 ± 0.2 from an O beside a vacancy. Beside a charged defect that was alone, with no free carriers, the shifts would be roughly 0.2 eV higher for each positive charge and lower for each negative one, which can be 100% of them, and that isn't added. The few drawn atoms leave the zero of the shifts with a hole unsure by about 0.04 eV, or 8% of a shift of 0.5 eV. In five defects' cells, a cutoff of 600 eV or four k-points moved r²SCAN's shifts by at most 0.01 eV, or 2% of their mean size. Between gases, such shifts were within about 5% of those of PySCF with all electrons, though each metal had only two or three gases. No larger cell was tried, and no second code has repeated a film. Against hydroxyls' measured O 1s shifts in eight crystalline hydroxides and oxyhydroxides, r²SCAN's were 14% (0.16 eV) off on average, mostly too small, which passes our bar of 25%. LAK's and HSE06's were 12% off. In amorphous InGaZnO₄, ZnGa₂O₄ and ZnAl₂O₄, seven separations of O 1s from a metal's line, less the same in that metal's own oxide, were 92% (0.23 eV) off in r²SCAN, which misses that bar, though the sources themselves scatter by 0.1 to 0.3 eV. The shifts of metal–metal bonds in GaSe and InSe had the right sign and were 33% too small, but are too few for a test. No shift at a vacancy or a hydride was checked."], "members": [{"member": "cell 1, Ga 33 (4 O)", "r²SCAN": 0.3, "LAK": 0.33, "HSE06": 0.33}, {"member": "cell 1, Ga 35 (4 O)", "r²SCAN": -0.38, "LAK": -0.4, "HSE06": -0.4}, {"member": "cell 2, Ga 22 (5 O)", "r²SCAN": -0.12, "LAK": -0.12, "HSE06": -0.12}, {"member": "cell 2, Ga 27 (4 O)", "r²SCAN": 0.05, "LAK": 0.04, "HSE06": 0.04}, {"member": "cell 3, Ga 1 (5 O)", "r²SCAN": -0.14, "LAK": -0.14, "HSE06": -0.13}, {"member": "cell 3, Ga 6 (5 O)", "r²SCAN": -0.1, "LAK": -0.1, "HSE06": -0.11}, {"member": "cell 4, Ga 22 (4 O)", "r²SCAN": -0.01, "LAK": -0.02, "HSE06": -0.02}, {"member": "cell 4, Ga 4 (4 O)", "r²SCAN": 0.37, "LAK": 0.39, "HSE06": 0.39}, {"member": "cell 5, Ga 26 (4 O)", "r²SCAN": 0.06, "LAK": 0.06, "HSE06": 0.07}, {"member": "cell 5, Ga 30 (4 O)", "r²SCAN": -0.26, "LAK": -0.27, "HSE06": -0.27}, {"member": "cell 6, Ga 23 (4 O)", "r²SCAN": -0.06, "LAK": -0.05, "HSE06": -0.06}, {"member": "cell 6, Ga 30 (4 O)", "r²SCAN": -0.21, "LAK": -0.22, "HSE06": -0.21}, {"member": "cell 7, Ga 17 (4 O)", "r²SCAN": 0.03, "LAK": 0.04, "HSE06": 0.03}, {"member": "cell 7, Ga 5 (4 O)", "r²SCAN": -0.14, "LAK": -0.14, "HSE06": -0.14}, {"member": "cell 8, Ga 20 (4 O)", "r²SCAN": 0.34, "LAK": 0.36, "HSE06": 0.34}, {"member": "cell 8, Ga 4 (4 O)", "r²SCAN": -0.11, "LAK": -0.13, "HSE06": -0.11}], "agreement": {"margin": 0.05, "all methods": {"on_each_member's_sign": {"agree": 12, "disagree": 0, "too_close_to_tell": 4}, "on_each_pair's_order": {"agree": 100, "disagree": 0, "too_close_to_tell": 20}}, "LAK against r²SCAN": {"on_each_member's_sign": {"agree": 12, "disagree": 0, "too_close_to_tell": 4}, "on_each_pair's_order": {"agree": 100, "disagree": 0, "too_close_to_tell": 20}, "mean_difference": 0.000625, "mean_absolute_difference_as_percent_of_the_mean_size": 6.3, "mean_absolute_difference_in_changes_between_members_as_percent_of_their_mean_size": 6.8}, "HSE06 against r²SCAN": {"on_each_member's_sign": {"agree": 13, "disagree": 0, "too_close_to_tell": 3}, "on_each_pair's_order": {"agree": 100, "disagree": 0, "too_close_to_tell": 20}, "mean_difference": 0.000625, "mean_absolute_difference_as_percent_of_the_mean_size": 4.9, "mean_absolute_difference_in_changes_between_members_as_percent_of_their_mean_size": 5.6}}}, {"quantity": "the O 1s shift of an atom drawn at random, with the hole, in eV", "methods_and_checks": ["Plane-wave PAW DFT in VASP 6.6.1, with the potentials In_d, Ga_d_GW, Zn, O and H, at 450 eV, in a periodic amorphous cell of about 72 metal atoms, made self-consistent at the one k-point (¼, ¼, ¼). Each run begins with a rough one in PBEsol, which in a charged cell gives a BRMIX warning, as it starts from neutral atoms. Every run is a single point at a structure that r²SCAN relaxed in our DFT code, in a cell that a learned potential had quenched. r²SCAN and LAK are meta-GGAs, and HSE06 is a screened hybrid. A shift is a core electron's binding energy, as XPS sees it, less its element's mean in the perfect cell. An initial-state shift has no hole, and is that of the depth of r²SCAN's 1s level, for the metals too. A shift with the hole comes from the cost in total energy of taking an electron from one atom's O 1s, In 3d, Ga 2p or Zn 2p shell and out of the cell, while the valence electrons relax, without spin, and the atoms and the other core electrons are held. That cost less the 1s level's depth is set against its mean over eight O, or two atoms of that metal, drawn at random from the perfect cell, and the difference is added to the initial-state shift. So a cell's drawn atoms of one element have the same mean shift in every method, and the methods' agreement on the metals is partly by construction. The crystals were relaxed in r²SCAN in VASP, and then run likewise. In, Ga and Zn count as bonded to O within 2.65, 2.35 and 2.5 Å, and to H within 2.45, 2.2 and 2.25, and H to O within 1.3. An initial-state shift can have the wrong sign beside a defect: in our first 450 or so defects, r²SCAN's hole added 0.4 to 1.0 eV at a hydroxyl, and took 0.3 to 1.0 eV from a metal with trapped electrons, 0.2 ± 0.1 from a hydride's metal and 0.1 ± 0.2 from an O beside a vacancy. Beside a charged defect that was alone, with no free carriers, the shifts would be roughly 0.2 eV higher for each positive charge and lower for each negative one, which can be 100% of them, and that isn't added. The few drawn atoms leave the zero of the shifts with a hole unsure by about 0.04 eV, or 8% of a shift of 0.5 eV. In five defects' cells, a cutoff of 600 eV or four k-points moved r²SCAN's shifts by at most 0.01 eV, or 2% of their mean size. Between gases, such shifts were within about 5% of those of PySCF with all electrons, though each metal had only two or three gases. No larger cell was tried, and no second code has repeated a film. Against hydroxyls' measured O 1s shifts in eight crystalline hydroxides and oxyhydroxides, r²SCAN's were 14% (0.16 eV) off on average, mostly too small, which passes our bar of 25%. LAK's and HSE06's were 12% off. In amorphous InGaZnO₄, ZnGa₂O₄ and ZnAl₂O₄, seven separations of O 1s from a metal's line, less the same in that metal's own oxide, were 92% (0.23 eV) off in r²SCAN, which misses that bar, though the sources themselves scatter by 0.1 to 0.3 eV. The shifts of metal–metal bonds in GaSe and InSe had the right sign and were 33% too small, but are too few for a test. No shift at a vacancy or a hydride was checked."], "members": [{"member": "cell 1, O 116 (GaZn3)", "r²SCAN": -0.12, "LAK": -0.13, "HSE06": -0.09}, {"member": "cell 1, O 119 (Ga2Zn)", "r²SCAN": -0.26, "LAK": -0.26, "HSE06": -0.27}, {"member": "cell 1, O 123 (Ga2Zn)", "r²SCAN": 0.09, "LAK": 0.09, "HSE06": 0.08}, {"member": "cell 1, O 130 (GaZn3)", "r²SCAN": 0.08, "LAK": 0.07, "HSE06": 0.09}, {"member": "cell 1, O 133 (Ga3)", "r²SCAN": -0.03, "LAK": -0.02, "HSE06": -0.02}, {"member": "cell 1, O 134 (Ga2Zn)", "r²SCAN": -0.15, "LAK": -0.14, "HSE06": -0.16}, {"member": "cell 1, O 142 (GaZn2)", "r²SCAN": -0.32, "LAK": -0.33, "HSE06": -0.35}, {"member": "cell 1, O 96 (Ga2Zn)", "r²SCAN": 0.21, "LAK": 0.22, "HSE06": 0.22}, {"member": "cell 2, O 105 (GaZn3)", "r²SCAN": -0.22, "LAK": -0.23, "HSE06": -0.23}, {"member": "cell 2, O 106 (Ga3)", "r²SCAN": -0.03, "LAK": -0.01, "HSE06": 0.0}, {"member": "cell 2, O 117 (Ga2Zn)", "r²SCAN": 0.22, "LAK": 0.25, "HSE06": 0.24}, {"member": "cell 2, O 123 (Ga2Zn)", "r²SCAN": -0.47, "LAK": -0.48, "HSE06": -0.47}, {"member": "cell 2, O 130 (Ga2Zn)", "r²SCAN": -0.26, "LAK": -0.27, "HSE06": -0.26}, {"member": "cell 2, O 141 (GaZn2)", "r²SCAN": -0.32, "LAK": -0.33, "HSE06": -0.33}, {"member": "cell 2, O 147 (GaZn2)", "r²SCAN": -0.23, "LAK": -0.21, "HSE06": -0.23}, {"member": "cell 2, O 73 (Zn4)", "r²SCAN": -0.54, "LAK": -0.57, "HSE06": -0.57}, {"member": "cell 3, O 102 (GaZn2)", "r²SCAN": -0.11, "LAK": -0.09, "HSE06": -0.1}, {"member": "cell 3, O 110 (Ga2Zn2)", "r²SCAN": 0.39, "LAK": 0.39, "HSE06": 0.4}, {"member": "cell 3, O 122 (Ga2Zn)", "r²SCAN": 0.07, "LAK": 0.06, "HSE06": 0.07}, {"member": "cell 3, O 129 (Ga2Zn)", "r²SCAN": -0.5, "LAK": -0.49, "HSE06": -0.51}, {"member": "cell 3, O 136 (GaZn2)", "r²SCAN": -0.24, "LAK": -0.24, "HSE06": -0.24}, {"member": "cell 3, O 141 (Ga2Zn)", "r²SCAN": -0.67, "LAK": -0.69, "HSE06": -0.69}, {"member": "cell 3, O 72 (Ga2Zn)", "r²SCAN": -0.13, "LAK": -0.13, "HSE06": -0.13}, {"member": "cell 3, O 89 (GaZn3)", "r²SCAN": -0.25, "LAK": -0.26, "HSE06": -0.25}, {"member": "cell 4, O 102 (Ga2Zn2)", "r²SCAN": -1.04, "LAK": -1.07, "HSE06": -1.07}, {"member": "cell 4, O 106 (GaZn2)", "r²SCAN": -0.03, "LAK": -0.02, "HSE06": -0.04}, {"member": "cell 4, O 121 (Ga2Zn)", "r²SCAN": -0.02, "LAK": -0.01, "HSE06": 0.0}, {"member": "cell 4, O 123 (GaZn3)", "r²SCAN": -0.31, "LAK": -0.34, "HSE06": -0.33}, {"member": "cell 4, O 136 (Ga2Zn)", "r²SCAN": 0.06, "LAK": 0.06, "HSE06": 0.06}, {"member": "cell 4, O 142 (Ga2Zn2)", "r²SCAN": 0.09, "LAK": 0.1, "HSE06": 0.12}, {"member": "cell 4, O 154 (GaZn2)", "r²SCAN": -0.56, "LAK": -0.55, "HSE06": -0.58}, {"member": "cell 4, O 74 (Ga3)", "r²SCAN": 0.39, "LAK": 0.43, "HSE06": 0.43}, {"member": "cell 5, O 115 (Ga2Zn)", "r²SCAN": 0.0, "LAK": 0.0, "HSE06": 0.01}, {"member": "cell 5, O 118 (Ga3Zn)", "r²SCAN": 0.24, "LAK": 0.24, "HSE06": 0.26}, {"member": "cell 5, O 128 (Ga2Zn)", "r²SCAN": -0.09, "LAK": -0.09, "HSE06": -0.08}, {"member": "cell 5, O 144 (Ga2Zn)", "r²SCAN": -0.76, "LAK": -0.75, "HSE06": -0.78}, {"member": "cell 5, O 145 (Ga2Zn)", "r²SCAN": 0.26, "LAK": 0.26, "HSE06": 0.26}, {"member": "cell 5, O 154 (Ga2Zn)", "r²SCAN": 0.22, "LAK": 0.25, "HSE06": 0.24}, {"member": "cell 5, O 91 (Ga2Zn2)", "r²SCAN": 0.45, "LAK": 0.45, "HSE06": 0.48}, {"member": "cell 5, O 93 (Zn3)", "r²SCAN": -0.82, "LAK": -0.84, "HSE06": -0.87}, {"member": "cell 6, O 104 (Ga2Zn)", "r²SCAN": -0.07, "LAK": -0.08, "HSE06": -0.07}, {"member": "cell 6, O 116 (Ga2Zn)", "r²SCAN": -0.57, "LAK": -0.57, "HSE06": -0.59}, {"member": "cell 6, O 125 (Ga2Zn)", "r²SCAN": 0.2, "LAK": 0.19, "HSE06": 0.21}, {"member": "cell 6, O 155 (Ga2Zn)", "r²SCAN": 0.41, "LAK": 0.42, "HSE06": 0.43}, {"member": "cell 6, O 74 (Ga3)", "r²SCAN": 0.26, "LAK": 0.27, "HSE06": 0.27}, {"member": "cell 6, O 95 (Ga2Zn)", "r²SCAN": 0.31, "LAK": 0.32, "HSE06": 0.33}, {"member": "cell 6, O 97 (GaZn2)", "r²SCAN": -0.13, "LAK": -0.12, "HSE06": -0.14}, {"member": "cell 6, O 98 (GaZn2)", "r²SCAN": -0.49, "LAK": -0.51, "HSE06": -0.52}, {"member": "cell 7, O 111 (GaZn2)", "r²SCAN": -0.31, "LAK": -0.33, "HSE06": -0.32}, {"member": "cell 7, O 119 (Ga3)", "r²SCAN": 0.48, "LAK": 0.51, "HSE06": 0.51}, {"member": "cell 7, O 128 (Ga2Zn)", "r²SCAN": -0.1, "LAK": -0.08, "HSE06": -0.11}, {"member": "cell 7, O 147 (GaZn3)", "r²SCAN": -0.17, "LAK": -0.19, "HSE06": -0.17}, {"member": "cell 7, O 151 (Ga2Zn2)", "r²SCAN": -0.4, "LAK": -0.41, "HSE06": -0.4}, {"member": "cell 7, O 156 (Ga2Zn)", "r²SCAN": 0.3, "LAK": 0.32, "HSE06": 0.32}, {"member": "cell 7, O 85 (GaZn3)", "r²SCAN": 0.27, "LAK": 0.26, "HSE06": 0.27}, {"member": "cell 7, O 91 (GaZn2)", "r²SCAN": -0.47, "LAK": -0.46, "HSE06": -0.5}, {"member": "cell 8, O 100 (GaZn3)", "r²SCAN": 0.3, "LAK": 0.3, "HSE06": 0.3}, {"member": "cell 8, O 127 (GaZn3)", "r²SCAN": 0.05, "LAK": 0.04, "HSE06": 0.05}, {"member": "cell 8, O 133 (GaZn3)", "r²SCAN": 0.14, "LAK": 0.15, "HSE06": 0.15}, {"member": "cell 8, O 139 (Ga2Zn)", "r²SCAN": 0.39, "LAK": 0.41, "HSE06": 0.42}, {"member": "cell 8, O 146 (GaZn3)", "r²SCAN": 0.23, "LAK": 0.2, "HSE06": 0.23}, {"member": "cell 8, O 158 (GaZn2)", "r²SCAN": -0.31, "LAK": -0.31, "HSE06": -0.34}, {"member": "cell 8, O 73 (Ga2Zn)", "r²SCAN": 0.29, "LAK": 0.32, "HSE06": 0.3}, {"member": "cell 8, O 77 (GaZn3)", "r²SCAN": 0.31, "LAK": 0.3, "HSE06": 0.31}], "agreement": {"margin": 0.05, "all methods": {"on_each_member's_sign": {"agree": 58, "disagree": 0, "too_close_to_tell": 6}, "on_each_pair's_order": {"agree": 1821, "disagree": 0, "too_close_to_tell": 195}}, "LAK against r²SCAN": {"on_each_member's_sign": {"agree": 58, "disagree": 0, "too_close_to_tell": 6}, "on_each_pair's_order": {"agree": 1828, "disagree": 0, "too_close_to_tell": 188}, "mean_difference": 0.000938, "mean_absolute_difference_as_percent_of_the_mean_size": 4.4, "mean_absolute_difference_in_changes_between_members_as_percent_of_their_mean_size": 4.6}, "HSE06 against r²SCAN": {"on_each_member's_sign": {"agree": 58, "disagree": 0, "too_close_to_tell": 6}, "on_each_pair's_order": {"agree": 1836, "disagree": 0, "too_close_to_tell": 180}, "mean_difference": 0.000625, "mean_absolute_difference_as_percent_of_the_mean_size": 4.9, "mean_absolute_difference_in_changes_between_members_as_percent_of_their_mean_size": 5.3}}}, {"quantity": "the Zn 2p shift of an atom drawn at random, with the hole, in eV", "methods_and_checks": ["Plane-wave PAW DFT in VASP 6.6.1, with the potentials In_d, Ga_d_GW, Zn, O and H, at 450 eV, in a periodic amorphous cell of about 72 metal atoms, made self-consistent at the one k-point (¼, ¼, ¼). Each run begins with a rough one in PBEsol, which in a charged cell gives a BRMIX warning, as it starts from neutral atoms. Every run is a single point at a structure that r²SCAN relaxed in our DFT code, in a cell that a learned potential had quenched. r²SCAN and LAK are meta-GGAs, and HSE06 is a screened hybrid. A shift is a core electron's binding energy, as XPS sees it, less its element's mean in the perfect cell. An initial-state shift has no hole, and is that of the depth of r²SCAN's 1s level, for the metals too. A shift with the hole comes from the cost in total energy of taking an electron from one atom's O 1s, In 3d, Ga 2p or Zn 2p shell and out of the cell, while the valence electrons relax, without spin, and the atoms and the other core electrons are held. That cost less the 1s level's depth is set against its mean over eight O, or two atoms of that metal, drawn at random from the perfect cell, and the difference is added to the initial-state shift. So a cell's drawn atoms of one element have the same mean shift in every method, and the methods' agreement on the metals is partly by construction. The crystals were relaxed in r²SCAN in VASP, and then run likewise. In, Ga and Zn count as bonded to O within 2.65, 2.35 and 2.5 Å, and to H within 2.45, 2.2 and 2.25, and H to O within 1.3. An initial-state shift can have the wrong sign beside a defect: in our first 450 or so defects, r²SCAN's hole added 0.4 to 1.0 eV at a hydroxyl, and took 0.3 to 1.0 eV from a metal with trapped electrons, 0.2 ± 0.1 from a hydride's metal and 0.1 ± 0.2 from an O beside a vacancy. Beside a charged defect that was alone, with no free carriers, the shifts would be roughly 0.2 eV higher for each positive charge and lower for each negative one, which can be 100% of them, and that isn't added. The few drawn atoms leave the zero of the shifts with a hole unsure by about 0.04 eV, or 8% of a shift of 0.5 eV. In five defects' cells, a cutoff of 600 eV or four k-points moved r²SCAN's shifts by at most 0.01 eV, or 2% of their mean size. Between gases, such shifts were within about 5% of those of PySCF with all electrons, though each metal had only two or three gases. No larger cell was tried, and no second code has repeated a film. Against hydroxyls' measured O 1s shifts in eight crystalline hydroxides and oxyhydroxides, r²SCAN's were 14% (0.16 eV) off on average, mostly too small, which passes our bar of 25%. LAK's and HSE06's were 12% off. In amorphous InGaZnO₄, ZnGa₂O₄ and ZnAl₂O₄, seven separations of O 1s from a metal's line, less the same in that metal's own oxide, were 92% (0.23 eV) off in r²SCAN, which misses that bar, though the sources themselves scatter by 0.1 to 0.3 eV. The shifts of metal–metal bonds in GaSe and InSe had the right sign and were 33% too small, but are too few for a test. No shift at a vacancy or a hydride was checked."], "members": [{"member": "cell 1, Zn 52 (4 O)", "r²SCAN": -0.37, "LAK": -0.38, "HSE06": -0.37}, {"member": "cell 1, Zn 63 (4 O)", "r²SCAN": 0.32, "LAK": 0.34, "HSE06": 0.33}, {"member": "cell 2, Zn 63 (4 O)", "r²SCAN": -0.1, "LAK": -0.09, "HSE06": -0.1}, {"member": "cell 2, Zn 68 (5 O)", "r²SCAN": -0.53, "LAK": -0.54, "HSE06": -0.53}, {"member": "cell 3, Zn 58 (4 O)", "r²SCAN": 0.02, "LAK": 0.02, "HSE06": 0.01}, {"member": "cell 3, Zn 66 (3 O)", "r²SCAN": 0.63, "LAK": 0.63, "HSE06": 0.64}, {"member": "cell 4, Zn 51 (5 O)", "r²SCAN": -0.23, "LAK": -0.22, "HSE06": -0.28}, {"member": "cell 4, Zn 59 (4 O)", "r²SCAN": 1.06, "LAK": 1.05, "HSE06": 1.11}, {"member": "cell 5, Zn 48 (4 O)", "r²SCAN": -0.1, "LAK": -0.09, "HSE06": -0.12}, {"member": "cell 5, Zn 70 (3 O)", "r²SCAN": 0.71, "LAK": 0.71, "HSE06": 0.73}, {"member": "cell 6, Zn 44 (4 O)", "r²SCAN": 0.31, "LAK": 0.32, "HSE06": 0.32}, {"member": "cell 6, Zn 71 (4 O)", "r²SCAN": 0.17, "LAK": 0.16, "HSE06": 0.16}, {"member": "cell 7, Zn 45 (4 O)", "r²SCAN": -0.06, "LAK": -0.09, "HSE06": -0.06}, {"member": "cell 7, Zn 64 (5 O)", "r²SCAN": 0.28, "LAK": 0.31, "HSE06": 0.27}, {"member": "cell 8, Zn 36 (4 O)", "r²SCAN": -0.04, "LAK": -0.04, "HSE06": -0.05}, {"member": "cell 8, Zn 58 (4 O)", "r²SCAN": 0.04, "LAK": 0.04, "HSE06": 0.05}], "agreement": {"margin": 0.05, "all methods": {"on_each_member's_sign": {"agree": 13, "disagree": 0, "too_close_to_tell": 3}, "on_each_pair's_order": {"agree": 110, "disagree": 0, "too_close_to_tell": 10}}, "LAK against r²SCAN": {"on_each_member's_sign": {"agree": 13, "disagree": 0, "too_close_to_tell": 3}, "on_each_pair's_order": {"agree": 110, "disagree": 0, "too_close_to_tell": 10}, "mean_difference": 0.00125, "mean_absolute_difference_as_percent_of_the_mean_size": 3.2, "mean_absolute_difference_in_changes_between_members_as_percent_of_their_mean_size": 3.3}, "HSE06 against r²SCAN": {"on_each_member's_sign": {"agree": 13, "disagree": 0, "too_close_to_tell": 3}, "on_each_pair's_order": {"agree": 111, "disagree": 0, "too_close_to_tell": 9}, "mean_difference": 0.0, "mean_absolute_difference_as_percent_of_the_mean_size": 4.4, "mean_absolute_difference_in_changes_between_members_as_percent_of_their_mean_size": 4.7}}}]}